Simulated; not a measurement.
{"formula": "In3VF6", "space_group": "Pnnm", "property": "Bader charges", "method": {"name": "r²SCAN+U (U = 1 eV on V), with Bader's analysis of the density", "program": "our DFT code", "known_error": "In our tests on over 100 crystals, our DFT code's and VASP's mean charges of an element differed by 0.01 e in the median, and by about 0.3 e at most, in perchlorates, where our DFT code's match a calculation with all the electrons."}, "notes": ["Sites are numbered by element in the order of the structure's list, and are given only where an element's atoms differ by 0.05 e or more.", "A Bader charge is not an oxidation state: in a salt it's usually smaller, and in an alloy it also counts how the atoms share the space.", "Our own script averages the atoms' charges, and gives any maximum of the density on a bond between two like atoms of a non-metal or metalloid to those atoms.", "The remaining notes are on the crystal's structure and ground state.", "In our tests on five chlorides and bromides, the gap in r²SCAN with a U was up to 1.5 eV too narrow. We have tested no fluoride, whose gap may be several eV too narrow.", "r²SCAN+U can choose the wrong magnetic order, or give one to a crystal that really has none."], "caution": "The crystal's structure or ground state is in some doubt; see the notes after the results.", "values": {"mean_charges_e": {"In": 0.87, "V": 2.11, "F": -0.79}, "charges_of_unlike_sites_e": {"In1": 0.77, "In2": 0.92}, "mean_basin_volumes_Å3": {"In": 28.7, "V": 7.8, "F": 14.8}}, "structure": {"cell": {"a": 7.612, "b": 8.654, "c": 5.552}, "sites": [["In", "2a", 0, 0, 0], ["In", "4g", 0.4181, 0.2738, 0], ["V", "2c", 0, 0.5, 0], ["F", "4g", 0.1205, 0.2953, 0], ["F", "8h", 0.1572, 0.5733, 0.2461]], "relaxed_in": "r²SCAN+U (U = 1 eV on V)", "starting_structure": "a calculated one from the Alexandria database"}, "ground_state": {"method": "r²SCAN+U", "program": "our DFT code", "energy_above_hull_meV_per_atom": 34, "magnetic_order": "ferromagnetic", "kind_of_order_is_decided_in_this_method": false}, "notes_on_the_results": {"notes": ["The remaining notes are on the crystal's structure and ground state.", "The crystal's relaxation began in space group P2_1/c with 20 atoms in the primitive cell, and ended within 0.03 Å of the higher symmetry of space group Pnnm.", "The magnetic order is undecided, since the lowest states are too close to rank with confidence."]}, "run_times": {"this_property": ["Our DFT code, r²SCAN+U single point with Bader charges (20 atoms, 112 k-points, spin-polarised): 58 s on 16 vCPUs (AMD EPYC)."]}}